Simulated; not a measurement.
{"property": "core-level binding energies and their shifts (XPS)", "surface": "bare Cu(111)", "species": "What this step leaves on the surface.", "step": "Further dissociation, on bare Cu(111): first SiH₄ dissociates at its bond to H; and in this step the fragment gives H to the face", "equation": "SiH₃* → SiH₂* + H*", "notation": "A star marks what is bound to the surface.", "molecules": ["SiH₄, silane"], "structure_from": "r²SCAN+rVV10 in our DFT code relaxed it, after a search with a learned potential. In that functional the step's energy is -0.01 eV, where a negative one is downhill. That doesn't show that the step occurs, and the product may have lower forms.", "series": ["Core levels after a step on several surfaces: first SiH₄ dissociates at its bond to H; and in this step the fragment gives H to the face, changing the surface", "Core levels after a step on bare Cu(111): SiH₄ loses one H after another, the first as it arrives from the gas, changing the number of ligands already lost"], "slab": "The slab was cut from the bulk crystal, with 4 atomic layers. The lowest 2 are held at the bulk's places. Here its cell has 64 Cu, Si and 4 H in all, on 0.88 nm², which makes 1.14 of the added species per nm².", "definition": "A binding energy is the energy that takes one electron out of that atom's core shell, with the other electrons relaxed and the nuclei held, as in the main line of an X-ray photoelectron spectrum (XPS). It counts from the Fermi level. For a shift from a gas, the clean face's work function is added. A shift is this line less the other, so that a positive one is a higher binding energy. Its initial-state part is the change in the depth of the shell's Kohn–Sham level without a hole, and its final-state part is the rest, which is negative where the hole is better screened. Satellites, multiplets and vibrations are left out.", "method": "Plane-wave PAW DFT in VASP 6.6.1, in r²SCAN, RPBE and PBEsol, all on that one structure, with a cutoff of 450 eV, real-space projectors, Gaussian smearing of 0.15 eV, a shifted 4×4 mesh, and the Coulomb kernel cut off across the vacuum. The PAW files are Cu, Si_GW and H. Each energy is the difference of two self-consistent total energies, with and without the hole (ΔSCF). The hole is spherical and has no spin, and the rest of the core is frozen. The runs have no spin. The electron goes to the Fermi level. Our own classical correction, for a charge and its mirror image with the calculated dipole, takes out the repulsion of the hole's periodic images. Charges are Bader's, from critic2, and count the hole's own. They're only a rough guide to a shift, since a hole makes its atom's basin swell, and the border between two atoms of one element moves easily. So a species' gain of Bader electrons overstates what the hole draws from the slab, most of all where its atom is bonded to the surface. A bond here is a distance within about 0.4 Å of the sum of two covalent radii. For H that is 0.3 Å, so a line's fragment may be named without an H that bridges to the surface.", "scale": "The calculation gives only differences, so each functional is made to match one measured line of each element, which no shift depends on: Si 2p3/2 at 107.1 eV in SiH4 gas (our estimate from the 107.3 eV that Ozaki et al., 2016 give for Si 2p, which we take for the doublet's centre); Cu 2p3/2 at 932.7 eV from the Fermi level in copper (as given by the X-Ray Data Booklet).", "known_errors": "Our lab check was on faces of metals, clean and with atoms or small molecules. r²SCAN missed 19 measured shifts of the substrate's own top atoms by 0.07 eV on average, or 20% of their mean size (RPBE by 0.06 eV and PBEsol by 0.06 eV), and by 0.1 at most, and had the right sign in 15 of the 15 of 0.2 eV or more. It missed 34 binding energies by 0.20 eV on average, or 0.05% (RPBE by 0.26 eV and PBEsol by 0.27 eV), and by 0.7 at most. In a change of those from one species or surface to another it missed by 0.29 eV, or 23% of the changes' mean size. That met our own marks. It had no case like this one, with such a species on this sort of substrate, so these values' errors may be larger. On the molecules by which we chose the PAW files, r²SCAN's shifts differed on average from those of all-electron PySCF, whose whole core relaxes, by 0.18 eV for Si (7%; 6 molecules; 0.11 eV in the final-state part alone) and 0.09 eV for Cu (16%; 3 molecules; 0.10 eV in the final-state part alone). In tests on Al, Cu or Ru, a line moved by 0.02 eV on average and 0.07 at most with the holes twice as far apart, at the same coverage (6 holes, in PBEsol); by 0.01 eV on average and 0.02 at most with a finer k-mesh (6 holes, in PBEsol); by 0.04 eV on average and 0.14 at most with a cutoff of 600 eV and exact projectors (6 holes, in r²SCAN). At the top of a tall species the holes' distance moved one by 0.11 eV. No thicker slab of a metal was tested. No shift of a surface species from a free molecule was checked against measurements, and such a one also has the error of the face's vacuum level. The lines are for this coverage, and include the field of the species in the other cells. In three PBEsol tests outside metals, a quarter of the coverage moved a line by 0.14 to 0.37 eV, or 14 to 27% of the species' change to the vacuum level. A line also depends on its structure: bonds 0.02 Å shorter moved one molecule's Hf 4f by 0.22 eV.", "substrate": {"about": "Its own lines are of a hole in a supercell of 64 atoms of the bulk crystal, at the slab's calculated lattice. The scales' crystals have lattices of their own, so even a pure metal's line can differ a little from the one that sets its scale.", "binding_energy_eV": {"Cu 2p3/2": {"r²SCAN": 932.8, "RPBE": 932.81, "PBEsol": 932.81}}, "clean_face's_work_function_eV": {"r²SCAN": 4.85, "RPBE": 4.61, "PBEsol": 4.92}, "work_function_with_the_species_in_r²SCAN_eV": 4.7}, "lines": [{"line": "Si 2p3/2", "atom": "Si1", "which_is": "Si in SiH2, bonded to 2 H, and to 3 Cu of the surface", "atoms_like_it_with_itself": 1, "bond_lengths_ang": {"H": [1.49, 1.61], "surface Cu": [2.26, 2.27, 2.31]}, "height_over_the_clean_face's_outermost_heavy_atom_ang": 1.7, "binding_energy_eV": {"r²SCAN": 99.16, "RPBE": 99.25, "PBEsol": 99.34}, "shifts": [{"from": "free SiH4's Si bonded to 4 H", "eV": {"r²SCAN": -3.09, "RPBE": -3.25, "PBEsol": -2.83}, "initial-state_part_in_r²SCAN_eV": 1.12, "final-state_part_in_r²SCAN_eV": -4.21}], "in_r²SCAN": {"bader_charge_without_and_with_the_hole_e": [1.32, 0.3], "species'_gain_of_bader_electrons_with_the_hole": 1.36, "correction_for_the_hole's_images_already_included_eV": 0.0}}, {"line": "Cu 2p3/2", "atom": "Cu2", "which_is": "surface Cu bonded to H and 9 Cu, and to Si of the species", "atoms_like_it_with_itself": 1, "bond_lengths_ang": {"H": [1.71], "Cu": "2.48 to 2.66", "species Si": [2.31]}, "height_over_the_clean_face's_outermost_heavy_atom_ang": 0.1, "binding_energy_eV": {"r²SCAN": 933.02, "RPBE": 933.03, "PBEsol": 933.05}, "shifts": [{"from": "the substrate's own line", "eV": {"r²SCAN": 0.22, "RPBE": 0.22, "PBEsol": 0.24}, "initial-state_part_in_r²SCAN_eV": 0.27, "final-state_part_in_r²SCAN_eV": -0.05}], "in_r²SCAN": {"bader_charge_without_and_with_the_hole_e": [0.05, 0.57], "correction_for_the_hole's_images_already_included_eV": 0.0}}, {"line": "Cu 2p3/2", "atom": "Cu3", "which_is": "surface Cu bonded to H and 9 Cu", "atoms_like_it_with_itself": 6, "bond_lengths_ang": {"H": [1.72], "Cu": "2.48 to 2.55"}, "height_over_the_clean_face's_outermost_heavy_atom_ang": 0.0, "binding_energy_eV": {"r²SCAN": 932.66, "RPBE": 932.68, "PBEsol": 932.68}, "shifts": [{"from": "the substrate's own line", "eV": {"r²SCAN": -0.14, "RPBE": -0.13, "PBEsol": -0.13}, "initial-state_part_in_r²SCAN_eV": -0.21, "final-state_part_in_r²SCAN_eV": 0.07}], "in_r²SCAN": {"bader_charge_without_and_with_the_hole_e": [0.09, 0.57], "range_of_the_like_atoms'_initial-state_shifts_from_this_one_eV": [-0.03, 0.05], "correction_for_the_hole's_images_already_included_eV": 0.0}}, {"line": "Cu 2p3/2", "atom": "Cu4", "which_is": "surface Cu bonded to 9 Cu, and to Si of the species", "atoms_like_it_with_itself": 2, "bond_lengths_ang": {"Cu": "2.45 to 2.64", "species Si": [2.27]}, "height_over_the_clean_face's_outermost_heavy_atom_ang": 0.0, "binding_energy_eV": {"r²SCAN": 933.02, "RPBE": 933.03, "PBEsol": 933.03}, "shifts": [{"from": "the substrate's own line", "eV": {"r²SCAN": 0.21, "RPBE": 0.22, "PBEsol": 0.22}, "initial-state_part_in_r²SCAN_eV": 0.32, "final-state_part_in_r²SCAN_eV": -0.11}], "in_r²SCAN": {"bader_charge_without_and_with_the_hole_e": [-0.15, 0.38], "correction_for_the_hole's_images_already_included_eV": 0.0}}], "agreement_of_the_functionals": {"shifts_whose_sign_they_agree_on": 4, "shifts_whose_sign_they_disagree_on": 0, "their_mean_span": "0.11 eV, or 12% of the shifts' mean size"}, "clean_face's_top_atoms'_binding_energies_in_r²SCAN_eV": ["Cu bonded to 9 Cu, 0.0 Å deep: 932.48", "Cu bonded to 12 Cu, 2.0 Å deep: 932.77"], "structure": {"about": "In Å, with z along the outward normal. The atoms with lines are numbered, and the rest of the species and the slab's nearest atoms follow.", "cell_ang": [[10.07, 0.0, 0.0], [-5.035, 8.721, 0.0], [0.0, 0.0, 20.0]], "atoms": ["Si1 0.00 0.00 0.00", "Cu2 1.39 0.84 -1.64", "Cu3 -1.18 5.12 -1.67", "Cu4 -1.24 0.81 -1.71", "H 1.38 0.82 0.06", "H -0.25 -0.13 1.46", "H 0.08 4.43 -0.73", "Cu 0.09 -1.47 -1.72", "Cu -3.69 0.79 -1.72", "Cu -2.43 1.50 -3.77", "Cu -2.47 2.96 -1.74", "Cu 0.07 2.98 -1.66", "Cu 2.64 2.98 -1.75", "Cu 2.60 1.49 -3.73", "Cu 0.10 1.51 -3.72", "Cu -2.41 5.87 -3.72", "Cu -3.69 5.13 -1.73", "Cu 3.89 0.77 -1.68", "Cu -2.44 -1.41 -1.70", "Cu -2.43 7.31 -1.65", "Cu 1.34 5.14 -1.68", "Cu -1.17 3.68 -3.77", "Cu -1.16 -0.67 -3.78", "Cu 0.09 5.88 -3.76", "Cu 0.08 7.33 -1.68", "Cu 1.35 -0.67 -3.73", "H -1.14 8.04 -0.73", "Cu -3.69 -0.68 -3.74", "Cu 1.34 3.68 -3.76", "Cu -3.69 3.69 -3.77"]}, "run_times": ["the ground state of a slab in VASP, in PBEsol and then RPBE and then r²SCAN (69 atoms): 2,407 s on 16 vCPUs (AMD EPYC).", "a core hole of a slab in VASP, in PBEsol and then RPBE and then r²SCAN, 4 runs (69 atoms): 1,324 to 1,930 s each on 16 vCPUs (AMD EPYC, Intel Xeon)."]}